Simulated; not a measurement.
{"material": "amorphous Sn₅₅Ga₂₈Zn₁₇ oxide", "family": "amorphous oxide semiconductors", "design": {"base": "Sn", "second": "Zn", "second_percent": 17, "third": "Ga", "third_percent": 28, "fourth": null, "fourth_percent": 0}, "nominal_atomic_percent": {"Ga": 10.41, "O": 62.83, "Sn": 20.45, "Zn": 6.32}, "method": "One cell of this glass, which learned potentials quenched from the melt and DFT then relaxed. One cell's values scatter about the glass's. Springs kept the hot anions from pairing. So fast a quench leaves more disorder than a real glass has, and the composition may really crystallise or unmix. VASP then calculated the cells in r²SCAN+rVV10 at one k-point, without spin. A cell counts as relaxed if no force is over 0.15 eV/Å. A learned potential proposes how the ions follow a strain or a field, and directions in which it slides are pinned. That can leave one cell's modulus a fifth too high. The moduli are Voigt's averages, an upper bound. Neighbours are counted within 1.32 times the cation's usual distance to its three nearest anions, and their means are over the cations. The mean bond length averages each kind of bond's median. The formation energy is from the elements' crystals and molecules, whose runs had their own cutoff and k-meshes, with no correction. The electrons' responses are plain r²SCAN's. ε∞ is from our DFT code, by perturbation theory on a 3×3×3 mesh, with the cells as VASP had relaxed them. The ions' part of κ is VASP's, with Born charges from a finite field at one k-point. The spectrum is VASP's, of independent electrons on a 3×3×3 mesh, with the empty bands raised by HSE06's shift. Tauc's line is fitted where α is 30,000 to 200,000 per cm, and no gap is given where it ends well below the cells' lowest transitions. The index is at 633 nm, from our DFT code's ε∞, with that spectrum's dispersion.", "check_against_measurements": {"summary": "Against measurements on dense films and bulk glasses of oxides and oxynitrides, this method's mean error, and its root-mean-square error in a change, were: density 1% low and 5% (45 cases); Young's modulus 18% low and 21% (29 cases); index 1% high and 3% (34 cases); dielectric constant κ 3% low and 37% (76 cases); Tauc gap 13% low and 23% (31 cases, and 1 with no value). Over amorphous materials of all sorts, they were 1% high and 2% for 50 bond lengths, and 1% high and 13% for 53 coordination numbers. No formation energy or thermal conductivity was compared. Those cases had ε∞ from VASP's finite field at one k-point, so the index and κ with our DFT code's ε∞ haven't been compared with measurements.", "properties": {"density": {"bar": "met", "least_change_taken_as_resolved": "12%"}, "Young's modulus": {"bar": "missed, with an error in a change of 21% (23% among films), against a bar of 11% and 64% for predicting no change", "least_change_taken_as_resolved": "26%"}, "refractive index": {"bar": "missed, with an error in a change of 4.1% among films, against a bar of 3.5% and 19% for predicting no change", "least_change_taken_as_resolved": "7%"}, "dielectric constant κ": {"bar": "missed, with an error in a change of 37% (45% among films), against a bar of 15% and 90% for predicting no change", "least_change_taken_as_resolved": "57%"}, "mean bond length": {"bar": "missed, with an error in a change of 2.7% among films, against a bar of 2% and 22% for predicting no change", "least_change_taken_as_resolved": "4%"}, "mean coordination number": {"bar": "missed, with an error in a change of 13% (15% among films), against a bar of 10% and 69% for predicting no change", "least_change_taken_as_resolved": "17%"}}}, "atoms_in_the_cell": {"Ga": 10, "O": 62, "Sn": 20, "Zn": 7}, "density_g_per_cm3": 6.223, "youngs_modulus_gpa": 112.115, "mean_coordination": 5.405, "mean_bond_length_angstrom": 2.023, "formation_energy_ev_per_atom": -1.789, "static_dielectric_constant": 16.734, "refractive_index": 2.079, "bulk_modulus_gpa": 83.883, "shear_modulus_gpa": 43.89, "electronic_dielectric_constant": 4.141, "hse06_gap_between_levels_at_gamma_ev": 2.555, "failures": [], "structure_from_the_learned_potential": {"cubic_cell_side_angstrom": 10.72, "positions_angstrom": {"Ga": [[7.902, 2.184, 0.126], [4.609, 4.743, 0.375], [5.323, 7.689, 0.533], [0.067, 10.483, 10.156], [2.463, 9.286, 0.215], [2.425, 3.299, 2.24], [0.022, 4.919, 2.857], [8.828, 2.377, 4.575], [7.589, 2.99, 7.631], [10.545, 1.506, 1.862]], "O": [[4.828, 9.919, 7.983], [6.945, 4.586, 2.458], [3.587, 9.714, 1.669], [10.367, 0.221, 8.346], [9.41, 3.066, 8.422], [4.286, 3.691, 1.902], [6.316, 5.103, 10.377], [2.007, 2.064, 3.653], [0.405, 3.713, 6.151], [0.416, 3.331, 1.492], [3.05, 4.266, 6.441], [8.759, 7.047, 10.407], [9.748, 6.01, 1.716], [7.083, 1.938, 4.143], [2.25, 7.118, 4.889], [1.298, 7.698, 2.303], [9.091, 8.425, 8.236], [9.508, 1.21, 6.084], [0.017, 6.291, 6.885], [6.823, 7.121, 1.703], [2.749, 8.62, 7.091], [2.558, 1.795, 1.162], [4.253, 6.026, 8.801], [6.591, 1.453, 6.885], [1.994, 10.704, 9.787], [5.201, 7.265, 6.688], [4.238, 10.186, 5.307], [6.954, 2.306, 9.314], [0.271, 5.419, 9.717], [3.809, 8.287, 10.25], [10.562, 6.209, 4.36], [9.729, 1.518, 0.133], [5.253, 4.711, 4.316], [4.617, 1.079, 2.943], [5.987, 4.065, 7.605], [4.833, 0.813, 10.491], [4.649, 2.285, 5.075], [9.647, 8.646, 2.945], [4.566, 7.495, 3.645], [3.477, 3.76, 10.053], [3.876, 1.677, 8.122], [1.62, 1.108, 6.374], [8.179, 3.63, 5.967], [6.833, 1.74, 1.514], [9.517, 3.984, 3.882], [1.655, 9.89, 4.181], [7.554, 10.459, 8.705], [6.572, 10.006, 3.347], [8.685, 3.864, 0.269], [9.828, 1.204, 3.495], [6.237, 7.64, 9.362], [7.591, 7.033, 4.551], [9.295, 9.578, 0.303], [4.286, 6.325, 1.274], [0.822, 8.526, 10.401], [0.803, 10.678, 1.549], [1.248, 2.612, 9.128], [1.894, 4.918, 2.928], [7.384, 9.892, 5.801], [6.334, 9.319, 0.484], [9.894, 9.211, 5.411], [8.195, 5.699, 7.809]], "Sn": [[0.169, 2.091, 7.417], [7.825, 8.867, 9.857], [9.578, 5.025, 5.727], [6.138, 6.252, 3.454], [3.032, 1.743, 9.958], [8.084, 8.92, 4.165], [9.819, 6.569, 8.615], [3.913, 8.197, 5.405], [2.56, 0.339, 2.724], [5.903, 0.57, 5.101], [5.735, 0.819, 8.627], [7.888, 5.547, 0.939], [4.235, 8.052, 8.337], [5.683, 3.008, 3.151], [10.511, 3.55, 10.192], [0.573, 8.127, 4.197], [8.925, 10.161, 7.118], [6.267, 5.836, 8.388], [10.316, 7.921, 1.163], [5.625, 0.086, 1.564]], "Zn": [[1.673, 5.524, 5.955], [5.004, 3.948, 6.026], [2.687, 2.516, 5.463], [2.92, 6.602, 2.715], [0.31, 0.405, 4.88], [3.304, 4.381, 8.292], [3.095, 10.675, 7.114]]}}, "structure_relaxed_by_dft": {"cubic_cell_side_angstrom": 10.645, "positions_angstrom": {"Ga": [[8.0, 2.043, 0.045], [4.58, 4.7, 0.387], [5.25, 7.69, 0.635], [0.035, 10.314, 9.844], [2.297, 9.261, 0.491], [2.457, 3.262, 2.217], [0.07, 4.843, 2.759], [8.826, 2.402, 4.426], [7.507, 3.035, 7.529], [0.148, 1.393, 1.739]], "O": [[4.768, 9.826, 8.005], [6.859, 4.528, 2.457], [3.739, 9.649, 1.783], [10.287, 0.253, 8.128], [9.329, 3.087, 8.328], [4.306, 3.563, 1.881], [6.268, 5.049, 10.305], [2.09, 2.047, 3.675], [0.213, 3.759, 5.926], [0.506, 3.369, 1.421], [2.867, 4.276, 6.497], [8.671, 6.955, 10.276], [9.754, 5.933, 1.586], [7.074, 1.89, 4.067], [2.284, 7.059, 4.81], [1.386, 7.687, 2.173], [9.009, 8.403, 8.151], [9.383, 1.23, 5.941], [10.504, 6.33, 6.681], [6.889, 7.084, 1.751], [2.67, 8.571, 7.094], [2.404, 1.691, 1.198], [4.074, 5.977, 8.881], [6.603, 1.391, 6.829], [1.945, 10.62, 9.761], [5.104, 7.17, 6.791], [4.191, 10.146, 5.275], [6.941, 2.306, 9.232], [0.365, 5.386, 9.455], [3.658, 8.242, 10.363], [10.563, 6.18, 4.216], [9.899, 1.453, 0.038], [5.14, 4.764, 4.354], [4.705, 1.104, 3.001], [5.871, 4.034, 7.59], [4.796, 0.872, 10.466], [4.66, 2.325, 5.115], [9.584, 8.527, 2.868], [4.679, 7.549, 3.732], [3.304, 3.753, 10.113], [3.835, 1.662, 8.07], [1.584, 1.137, 6.31], [8.023, 3.663, 5.826], [7.017, 1.571, 1.458], [9.324, 4.049, 3.693], [1.73, 9.773, 4.31], [7.493, 10.404, 8.68], [6.586, 9.886, 3.341], [8.685, 3.783, 0.255], [9.933, 1.262, 3.357], [6.096, 7.579, 9.375], [7.706, 6.796, 4.585], [9.233, 9.525, 0.252], [4.377, 6.241, 1.442], [0.782, 8.428, 10.208], [1.024, 10.337, 1.722], [1.286, 2.679, 8.919], [1.944, 4.854, 2.996], [7.256, 9.681, 5.79], [6.312, 9.249, 0.508], [9.814, 9.157, 5.321], [8.028, 5.696, 7.734]], "Sn": [[0.117, 2.186, 7.235], [7.733, 8.774, 9.776], [9.252, 5.193, 5.487], [6.119, 6.204, 3.435], [2.986, 1.725, 9.909], [8.061, 8.777, 4.141], [9.705, 6.525, 8.465], [3.881, 8.145, 5.462], [2.73, 0.281, 2.927], [5.901, 0.546, 5.065], [5.686, 0.838, 8.585], [7.845, 5.45, 0.925], [4.067, 8.012, 8.445], [5.62, 3.044, 3.289], [10.5, 3.556, 10.071], [0.616, 8.089, 4.093], [8.79, 10.126, 7.025], [6.096, 5.825, 8.325], [10.244, 7.848, 1.075], [5.67, 0.115, 1.57]], "Zn": [[1.488, 5.407, 5.708], [4.787, 4.049, 6.087], [2.697, 2.526, 5.489], [2.948, 6.548, 2.785], [0.308, 0.405, 4.815], [2.852, 4.485, 8.396], [3.023, 10.622, 7.113]]}}, "run_times": ["r²SCAN response to a field in our DFT code, 4 runs (97 to 99 atoms): 25 to 28 s each on one H100."]}